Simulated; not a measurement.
{"formula": "CsAuTe", "space_group": "Pmma", "property": "band gap under pressure", "method": {"name": "r²SCAN+rVV10, from cells of slightly less and more volume with the shape and atoms relaxed, at 0 K", "program": "dft", "known_error": "In our tests of r²SCAN on nine mostly stiff crystals without moments, the gap's dE/d ln V was on average 1.0 eV from the measured one and its dE/dP 7 meV per GPa, though a soft crystal's error per GPa can be many times that."}, "notes": ["The slopes leave out spin–orbit coupling, which can change them.", "The remaining notes are on the crystal's structure and ground state.", "The gap in r²SCAN+rVV10 is typically 20 to 30% too narrow, by our tests.", "With spin–orbit coupling a gap in r²SCAN+rVV10 is usually too narrow, so it needn't be nearer the real one than the gap without."], "caution": "Some of these results are doubtful; see the notes after them.", "structure": {"cell": {"a": 6.049, "b": 5.32, "c": 7.251}, "sites": [["Cs", "2e", 0.25, 0, 0.2883], ["Au", "2b", 0, 0.5, 0], ["Te", "2f", 0.25, 0.5, 0.7054]], "relaxed_in": "r²SCAN+rVV10", "starting_structure": "a calculated one from the Materials Project"}, "values": {"gap_slope_with_pressure_meV_per_GPa": -48.3, "gap_slope_with_log_volume_eV": 0.81, "least_direct_gap_slope_with_log_volume_eV": 0.81, "hydrostatic_bulk_modulus_GPa": 16.7}, "ground_state": {"method": "r²SCAN+rVV10", "program": "dft", "energy_above_hull_meV_per_atom": 0, "band_gap_eV": 1.39, "band_gap_with_spin_orbit_eV": 1.26, "magnetic_order": "none"}, "notes_on_the_results": {"notes": ["With 2% less and more volume (steps of 0.02 in ln V), and the shape and atoms relaxed, the pressure changes by +0.36 and −0.31 GPa, which is a bulk modulus of 16.7 GPa. Each 1% of volume changes a by 0.40%, b by 0.35% and c by 0.26%.", "The r²SCAN+rVV10 gap changes by −17 meV when squeezed and by +16 meV when stretched, so dE/d ln V is 0.81 eV and dE/dP is −48.3 meV per GPa.", "The gap stays direct, so the least direct gap has nearly the same slope.", "A slope of under 1 eV in the volume is within the method's error, so even its sign is unsure.", "The remaining notes are on the crystal's structure and ground state.", "The crystal's relaxation moved far from the starting structure.", "Learned potentials relaxed some other structures of this formula and put them higher, and DFT didn't calculate them, so one may still be lower."]}, "run_times": {"this_property": ["r²SCAN+rVV10 relaxation in a fixed cell, 8 runs (6 atoms, 180 k-points): from 7 s (1 step) to 16 s (4 steps) on 16 vCPUs (AMD EPYC), summing to 88 s.", "r²SCAN+rVV10 single point with band energies, 3 runs (6 atoms, 48 k-points): from 12 s (bands at 38 k-points) to 13 s (bands at 47 k-points) on 4 vCPUs (AMD EPYC), summing to 37 s.", "Together these used 26 vCPU-minutes."]}}